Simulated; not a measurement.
{"formula": "Na3Tl3SnO8", "space_group": "R-3m", "property": "Mössbauer parameters", "of": {"nucleus": "119Sn"}, "method": {"name": "r²SCAN", "program": "dft", "known_error": "In our tests its isomer shifts missed 27 measured ones by 0.12 mm/s on average, and its splittings were typically a quarter off, and too large for tin(II)."}, "notes": ["The parameters are for atoms at rest. Velocities are for the γ ray of 23.87 keV. The splitting has the sign of eQVzz, for the excited level's tabulated quadrupole moment Q of −132 mb (Stone, IAEA, INDC(NDS)-0833, 2021).", "The isomer shift is against CaSnO₃ or SnO₂, from the density at the nucleus by a straight line that is fitted to the measured shifts of 27 sites. How well it ranks similar crystals hasn't been tested.", "Spin–orbit coupling is left out, which can move the gradients at and beside Tl and Sn. In our tests it moved some heavy elements' by next to nothing, and Bi's in Bi₂Se₃ by over half.", "The remaining notes are on the crystal's structure and ground state.", "The gap of an oxide of Zn, Cd, In or tetravalent Sn in r²SCAN is often half the real one."], "structure": {"cell": {"a": 6.65, "c": 16.575}, "sites": [["Na", "9d", 0.5, 0, 0.5], ["Tl", "9e", 0.5, 0, 0], ["Sn", "3a", 0, 0, 0], ["O", "6c", 0, 0, 0.2598], ["O", "18h", 0.1517, 0.8483, 0.0694]], "relaxed_in": "r²SCAN", "starting_structure": "a calculated one from the Alexandria database"}, "values": {"sites": {"Sn": {"isomer_shift_mm_per_s": 0.32, "quadrupole_splitting_mm_per_s": -0.33, "Vzz_1e21_V_per_m2": 4.04, "asymmetry": 0, "Vzz_axis": "along c"}}}, "ground_state": {"method": "r²SCAN", "program": "dft", "energy_above_hull_meV_per_atom": 22, "magnetic_order": "none"}, "notes_on_the_results": {"notes": ["By Löwdin's projections, Sn's valence shell holds 0.84 s and 1.53 p electrons, of which the p orbital along the axis of Vzz holds 0.52 electrons, and the two across it 0.51 each on average. These counts move charge from anions to cations, so they compare only between sites with like neighbours, and to about 0.03 electron. In our tests an imbalance of under 0.2 electron followed the gradient poorly. In a few test crystals an s electron was worth about +3.6 mm/s of shift, and a p electron −0.4."]}, "run_times": {"this_property": ["r²SCAN single point with electric field gradients (15 atoms, 6×6×6 k-mesh): 16 s on 4 vCPUs (Intel Xeon).", "r²SCAN single point (15 atoms, 6×6×6 k-mesh): 11 s on 4 vCPUs (Intel Xeon).", "Together these used 1.8 vCPU-minutes."]}}